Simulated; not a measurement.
{"formula": "C11H17N3O3", "space_group": "Pc", "property": "effective masses", "method": {"name": "r²SCAN+rVV10 without spin–orbit coupling or phonons, as the bare bands' conductivity masses, averaged over each edge's carriers at 300 K", "program": "The DFT code and BoltzTraP2 26.3.1"}, "notes": ["A carrier's mass is the harmonic mean over directions.", "The distance to the next band is the least at one k-point, among the states within 0.1 eV of the edge.", "Values are capped at 50 mₑ. A heavier mass is only rough, and the interpolation's noise can make it far too light.", "Coordinates of k are in the reciprocal axes of the conventional cell.", "The remaining notes are on the crystal's structure and ground state.", "In a crystal of molecules, the gap in r²SCAN+rVV10 was typically 35 to 45% narrower than by G₀W₀ in our tests."], "caution": "The crystal's structure or ground state is in some doubt; see the notes after the results.", "structure": {"cell": {"a": 3.859, "b": 8.301, "c": 17.117, "beta": 100.37}, "sites": [["C", "2a", 0, 0.0045, 0], ["C", "2a", 0.0746, 0.1719, 0.9868], ["C", "2a", 0.0624, 0.1151, 0.4434], ["C", "2a", 0.2783, 0.3744, 0.8995], ["C", "2a", 0.2744, 0.0949, 0.8627], ["C", "2a", 0.2784, 0.1881, 0.3235], ["C", "2a", 0.4752, 0.4729, 0.1999], ["C", "2a", 0.5689, 0.442, 0.628], ["C", "2a", 0.676, 0.2686, 0.6472], ["C", "2a", 0.8221, 0.0723, 0.1332], ["C", "2a", 0.8695, 0.9567, 0.0693], ["H", "2a", 0.0343, 0.2402, 0.2915], ["H", "2a", 0.2167, 0.4486, 0.9473], ["H", "2a", 0.1139, 0.4092, 0.8435], ["H", "2a", 0.2788, 0.4594, 0.725], ["H", "2a", 0.4357, 0.2827, 0.3566], ["H", "2a", 0.3439, 0.4443, 0.5789], ["H", "2a", 0.3681, 0.3537, 0.1835], ["H", "2a", 0.422, 0.1311, 0.282], ["H", "2a", 0.455, 0.2013, 0.6626], ["H", "2a", 0.5539, 0.389, 0.8946], ["H", "2a", 0.6312, 0.165, 0.1096], ["H", "2a", 0.7055, 0.4594, 0.247], ["H", "2a", 0.7422, 0.0108, 0.1832], ["H", "2a", 0.7809, 0.5067, 0.6067], ["H", "2a", 0.8358, 0.2698, 0.5332], ["H", "2a", 0.8886, 0.2615, 0.6991], ["H", "2a", 1.067, 0.1369, 0.1534], ["O", "2a", 0.0029, 0.2618, 0.4481], ["O", "2a", 0.0302, 0.2837, 0.0311], ["O", "2a", 0.3941, 0.1342, 0.8038], ["N", "2a", 0.2072, 0.2068, 0.9172], ["N", "2a", 0.2026, 0.0641, 0.3783], ["N", "2a", 0.7918, 0.196, 0.5788]], "relaxed_in": "r²SCAN+rVV10", "starting_structure": "a measured one from the Crystallography Open Database"}, "values": {"electron_mass_mₑ": 7.7, "electron_masses_by_direction_mₑ": {"along a": 2.8, "normal to the ab plane": 33, "along b": "over 50"}, "electron_density_of_states_mass_mₑ": 11, "effective_density_of_conduction_states_at_300_K_per_cm3": 8.6e+20, "conduction_bottom_at": "Γ", "distance_to_the_next_conduction_band_eV": 0.0, "hole_mass_mₑ": 5.3, "hole_masses_by_direction_mₑ": {"at 14° from c": 2.6, "at 14° from the normal to the bc plane": 5.5, "along b": "over 50"}, "hole_density_of_states_mass_mₑ": 5.6, "effective_density_of_valence_states_at_300_K_per_cm3": 3.4e+20, "valence_top_at": "zone-boundary point k = (0.5, 0.5, 0)", "distance_to_the_next_valence_band_eV": 0.0}, "ground_state": {"method": "r²SCAN+rVV10", "program": "dft", "energy_above_hull_meV_per_atom": 124, "magnetic_order": "none"}, "notes_on_the_results": {"notes": ["Electrons, whose edge lies at Γ: 2.81 mₑ along a, 33.1 normal to the ab plane and 340 along b, with a harmonic mean of 7.72. Their density-of-states mass, with all bands and valleys, is 10.6 mₑ. At the edge's own wavevector, the next band lies 0.01 eV higher. Among the states within 0.1 eV of the edge, that vertical distance falls to zero.", "Holes, whose edge lies at the zone-boundary point k = (0.5, 0.5, 0): 2.63 mₑ at 14° from c, 5.49 at 14° from the normal to the bc plane and 250 along b, with a harmonic mean of 5.30. Their density-of-states mass, with all bands and valleys, is 5.64 mₑ. At the edge's own wavevector, the next band lies 0.14 eV lower. Among the states within 0.1 eV of the edge, that vertical distance falls to zero.", "The remaining notes are on the crystal's structure and ground state.", "Its volume ends 9% smaller and its cell's a ends 6% shorter than in the measured structure from which it began. The calculation leaves out thermal and zero-point expansion."], "on_the_method": {"known_error": "We have no test on crystals of molecules or on bands as narrow as its electrons' and holes', whose masses depend strongly on the functional, and whose real carriers often hop as small polarons."}}, "run_times": {"this_property": ["r²SCAN+rVV10 single point with band energies, 7 runs (68 atoms, 16 k-points): from 7 s (bands at 1 k-point) to 3.0 min (bands at 320 k-points) on 16 vCPUs, summing to 8.1 min.", "BoltzTraP2, band interpolation and Boltzmann transport (68 atoms, 6 bands, 418 irreducible k-points): 13 s on 4 vCPUs (AMD EPYC).", "Together these used 2.2 vCPU-hours."]}}